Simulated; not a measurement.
{"formula": "AgBi2SbO6", "space_group": "R3", "property": "spin–orbit splittings at the band edges", "method": {"name": "r²SCAN with spin–orbit coupling", "program": "dft", "known_error": "In our tests on 11 semiconductors with no atom heavier than tellurium, r²SCAN's split-off energies were typically 5% under the measured ones (in Carrier and Wei, arXiv:cond-mat/0403409), while its gaps are usually too narrow, and its spin splittings have had only one test against measurement (Sakano et al., arXiv:1205.3005)."}, "notes": ["The bands, and so the gap, were made self-consistent with spin–orbit coupling, with no atom moved.", "Coordinates of k are in the reciprocal axes of the conventional cell.", "The remaining notes are on the crystal's structure and ground state.", "r²SCAN puts Cu's and Ag's filled d levels too high, so such a compound's gap is typically 0.8 to 1.5 eV too narrow, and can close.", "With spin–orbit coupling a gap in r²SCAN is usually too narrow, so it needn't be nearer the real one than the gap without."], "structure": {"cell": {"a": 5.919, "c": 14.529}, "sites": [["Ag", "3a", 0, 0, 0], ["Bi", "3a", 0, 0, 0.2413], ["Bi", "3a", 0, 0, 0.7535], ["Sb", "3a", 0, 0, 0.4536], ["O", "9b", -0.003, 0.7442, 0.3583], ["O", "9b", 0.0143, 0.4111, 0.1855]], "relaxed_in": "r²SCAN", "starting_structure": "a calculated one from the Alexandria database"}, "values": {"r²SCAN_gap_without_the_coupling_eV": 3.0, "r²SCAN_gap_with_the_coupling_eV": 2.41, "valence_top_at": "near k = (0.25, 0.04, 0.71)", "conduction_bottom_at": "near k = (0.54, −0.33, 1.12)", "valence_spin_splitting_meV": 32, "conduction_spin_splitting_meV": 410}, "ground_state": {"method": "r²SCAN", "program": "dft", "energy_above_hull_meV_per_atom": 71, "magnetic_order": "none"}, "notes_on_the_results": {"notes": ["Without the coupling, neither edge is a threefold level that lies clear of the other bands, so no split-off energy is given.", "Spins at the valence edge: the band's two branches lie 32 meV apart. The edge is a valley away from the k-points at which time reversal makes them meet, so it has no linear coefficient. Of such points the band comes nearest to the edge at the zone-boundary point k = (0, 0.5, 1), 70 meV lower, near which its branches part by 2αk, with α of 0.13 eV Å roughly along [3 −1 1] and next to nothing across it.", "Spins at the conduction edge: the band's two branches lie 405 meV apart. The edge is a valley away from the k-points at which time reversal makes them meet, so it has no linear coefficient. Of such points the band comes nearest to the edge at the zone-boundary point k = (0, 0.5, 1), 197 meV higher, near which its branches part by 2αk, with α of 1.31 eV Å roughly along [2 1 0], 1.02 roughly along [1 3 0], and next to nothing at right angles to both."]}, "run_times": {"this_property": ["r²SCAN+SOC single point with band energies (10 atoms, 4×4×4 k-mesh, with a search for the band edges over many further k-points): 18 s on 16 vCPUs (AMD EPYC)."]}}